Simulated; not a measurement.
{"formula": "AlSbO4", "space_group": "Cmmm", "property": "lattice thermal conductivity", "of": {"temperature_K": 300}, "method": {"name": "the phonons' Boltzmann equation with three-phonon, four-phonon and isotope scattering, and wave-like tunnelling between branches, on forces from r²SCAN", "program": "The DFT code, phono3py 4.13 and FourPhonon 1.3, with our own scripts for the force constants", "known_error": "In our test of r²SCAN near 300 K on 44 crystals that are bonded in three dimensions, it lay typically 13% above single crystals' measured values and 50% above polycrystals', and one in ten was off by a factor of 2."}, "notes": ["The conductivity is a mean over directions, for the perfect lattice as it is at 0 K, whether or not that survives to this temperature.", "The force constants were fitted to the forces in 156 randomly displaced supercells, with Born charges found by perturbation theory with r²SCAN.", "The strongest bonds set the cubic forces' share, which says little of a loosely held atom.", "The carriers' medians are weighted by the heat that each mode carries, and that of the free path needn't be the product of the other two. These medians follow whichever modes still carry the heat, so more scattering can raise them.", "The carriers' speed along a direction is only its part that way, and the figures that name no direction are of the mean.", "Branches are counted from the lowest at each wavevector.", "The phonons' mesh has 2,142 wavevectors, and a listed mode's share of the heat is that of all its equivalent wavevectors together. The modes nearest Γ also stand for the longer waves that the mesh misses, so their shares, and those of the lowest frequencies, depend on the mesh.", "Tunnelling between branches is in the conductivity, and is left out of the shares of the heat and of the medians.", "The grains' walls are taken to scatter every phonon. The values by axis within one grain include tunnelling.", "The crystal is taken as perfectly ordered, and any mixing of its elements on one kind of site, as in a solid solution, would usually lower the conductivity, and greatly if their masses differ widely.", "An element's sites are numbered in the order in which the structure lists them.", "Wavevectors q are in the reciprocal axes of the conventional cell.", "The values leave out spin–orbit coupling.", "The remaining notes are on the crystal's structure and ground state.", "The gap in r²SCAN is typically 20 to 30% too narrow, by our tests."], "values": {"conductivity_W_per_m_K": 45, "conductivity_by_axis_W_per_m_K": {"a": 48, "b": 28, "c": 58}, "isotopically_pure_conductivity_W_per_m_K": 45, "conductivity_in_100_nm_grains_W_per_m_K": 23, "conductivity_by_axis_within_one_100_nm_grain_W_per_m_K": {"a": 21, "b": 15, "c": 34}, "frequency_below_which_heat_is_carried_in_100_nm_grains_cm-1": {"50%": 177, "90%": 364}, "percent_of_heat_by_the_lowest_three_branches_in_100_nm_grains": 66, "lattice_thermal_diffusivity_mm2_per_s": 16, "isochoric_heat_capacity_MJ_per_m3_K": 2.77, "heat_carriers": {"median_free_path_nm": 73, "median_speed_km_per_s": 4.6, "median_lifetime_ps": 15, "percent_of_heat_capacity_that_carries_half_the_heat": 1.8}, "heat_carriers_along_the_best_direction": {"median_speed_km_per_s": 4.3, "median_lifetime_ps": 9.9, "percent_of_heat_capacity_that_carries_half_the_heat": 1.8}, "heat_carriers_along_the_worst_direction": {"median_speed_km_per_s": 3.2, "median_lifetime_ps": 18, "percent_of_heat_capacity_that_carries_half_the_heat": 0.69}, "frequency_below_which_heat_is_carried_cm-1": {"50%": 125, "90%": 313}, "percent_of_heat_by_frequency_cm-1": {"0 to 50": 13, "50 to 100": 28, "100 to 150": 20, "150 to 200": 14, "200 to 250": 7, "250 to 300": 5, "300 to 350": 5, "350 to 400": 3, "over 400": 4}, "percent_of_heat_by_branch": {"1": 27, "2": 25, "3": 28, "4": 5, "5": 4, "6": 2, "7 to 18": 9}, "modes_that_carry_the_most_heat": [{"branch": 1, "at": "q = (1/9, 0, 0)", "equivalent_wavevectors": 2, "frequency_cm-1": 19, "speed_km_per_s": 3.3, "lifetime_ps": 1100, "percent_of_heat": 2.5}, {"branch": 3, "at": "q = (0, 0, 1/17)", "equivalent_wavevectors": 2, "frequency_cm-1": 61, "speed_km_per_s": 9.2, "lifetime_ps": 110, "percent_of_heat": 2.4}, {"branch": 2, "at": "q = (1/9, 0, 1/17)", "equivalent_wavevectors": 4, "frequency_cm-1": 54, "speed_km_per_s": 6.1, "lifetime_ps": 130, "percent_of_heat": 2.1}, {"branch": 1, "at": "q = (0, 1/7, 0)", "equivalent_wavevectors": 2, "frequency_cm-1": 25, "speed_km_per_s": 3.4, "lifetime_ps": 550, "percent_of_heat": 1.9}, {"branch": 3, "at": "q = (1/9, 1/7, 0)", "equivalent_wavevectors": 4, "frequency_cm-1": 69, "speed_km_per_s": 7.6, "lifetime_ps": 71, "percent_of_heat": 1.9}, {"branch": 3, "at": "q = (1/9, 0, 0)", "equivalent_wavevectors": 2, "frequency_cm-1": 60, "speed_km_per_s": 9.9, "lifetime_ps": 75, "percent_of_heat": 1.6}, {"branch": 1, "at": "q = (1/9, 0, 1/17)", "equivalent_wavevectors": 4, "frequency_cm-1": 38, "speed_km_per_s": 4.7, "lifetime_ps": 170, "percent_of_heat": 1.6}, {"branch": 2, "at": "q = (0, 0, 1/17)", "equivalent_wavevectors": 2, "frequency_cm-1": 33, "speed_km_per_s": 5.1, "lifetime_ps": 230, "percent_of_heat": 1.5}], "heat_capacity_weighted_anharmonic_linewidth_percent_of_frequency": 0.76, "cubic_forces_at_classical_thermal_displacements_percent_of_harmonic": 11, "four_phonon_percent_of_heat_carrying_phonons_scattering": 3, "tunnelling_percent_of_conductivity": 1}, "structure": {"cell": {"a": 6.287, "b": 6.453, "c": 3.016}, "sites": [["Al", "2a", 0, 0, 0], ["Sb", "2c", 0.5, 0, 0.5], ["O", "4h", 0.1895, 0, 0.5], ["O", "4i", 0, 0.2984, 0]], "relaxed_in": "r²SCAN", "starting_structure": "a calculated one from the Materials Project"}, "ground_state": {"method": "r²SCAN", "program": "dft", "energy_above_hull_meV_per_atom": 8, "magnetic_order": "none"}, "notes_on_the_results": {"notes": ["The conductivity would be 3% higher without four-phonon scattering, and unchanged in the relaxation-time approximation.", "Our own correction for the longest sound waves, which phono3py's mesh samples poorly, gives 10% of the conductivity.", "By the fitted force constants, the lowest optical mode at Γ is 164 cm⁻¹, with 100% of its kinetic energy on O (52% on O2 and 48% on O1); and the lowest mode of the waves that double the cell, at q = (1, 0, 1/2), is 108 cm⁻¹, moving the atoms mostly along b, with 81% of its kinetic energy on Sb and 19% on O (11% on O1). A mode can be low because its atoms are heavy, so these shares needn't show which atom is held most loosely.", "A separate calculation of its harmonic spectrum, by frozen waves, found no imaginary mode at its own wavevectors.", "The remaining notes are on the crystal's structure and ground state.", "The crystal lies 8 meV per atom above another structure of this formula, one from OQMD in space group I4_1md."]}, "run_times": {"this_property": ["Drawing of randomly displaced supercells: 1 s on 4 vCPUs (AMD EPYC).", "r²SCAN single point, 160 runs: from 4 s (18 atoms, 16 k-points) to 24 s (30 atoms, 3×3×3 k-mesh) on 4 vCPUs, summing to 22 min.", "r²SCAN DFPT permittivity and Born charges with their ground state (6 atoms, 216 k-points, further k-points of its own for the field's response): 9 s on 4 vCPUs (AMD EPYC 9R45).", "phono3py and FourPhonon, phonon Boltzmann transport with three-phonon scattering and randomly sampled four-phonon processes, after a fit of force constants to given forces (6 atoms, 2,142 three-phonon q-points): 4.3 min on 16 vCPUs (Intel Xeon).", "Together these used 2.6 vCPU-hours."]}}